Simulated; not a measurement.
{"formula": "CaSnO3", "space_group": "Pnma", "property": "core-level binding energy in X-ray photoemission", "of": {"line": "O 1s"}, "method": {"name": "HSE06 without the valence electrons' spin–orbit coupling, with a core electron taken out of one atom in a supercell of 80 atoms, and the valence electrons relaxed (ΔSCF)", "program": "dft", "known_error": "In our tests without moments, this calculation in HSE06 missed 25 measured lines of B to Ti by 0.45 eV on average, mostly on the low side."}, "notes": ["The hole leaves the supercell charged. The DFT code adds 0.53 eV for its periodic images, with the electrons' permittivity of 3.9 to 4.0 that it gives in r²SCAN.", "Counted from the valence band's top, an energy tells as much of that top as of the atom's charge, and a spectrum that is counted from the Fermi level would lie higher.", "The sites of O are numbered as the structure lists them, and a value without a site is the mean over its atoms.", "The energies are the calculation's own, with no measured line to set their scale. In the supercell, the DFT code's search for a lower state of the electrons was off. Satellites, vibrations and surfaces are left out.", "The remaining notes are on the crystal's structure and ground state.", "The gap in r²SCAN is typically 20 to 30% too narrow, by our tests."], "values": {"binding_energy_from_the_valence_band_top_eV": 526.19, "binding_energy_from_the_valence_band_top_by_site_eV": {"O1": 526.2, "O2": 526.18}, "counted_from": "the valence band's top"}, "structure": {"cell": {"a": 5.684, "b": 7.894, "c": 5.513}, "sites": [["Ca", "4c", 0.0533, 0.25, 0.4859], ["Sn", "4a", 0, 0, 0], ["O", "4c", 0.4614, 0.25, 0.6036], ["O", "8d", 0.2013, 0.5543, 0.6979]], "relaxed_in": "r²SCAN", "starting_structure": "a measured one from the Crystallography Open Database"}, "ground_state": {"method": "r²SCAN", "program": "dft", "energy_above_hull_meV_per_atom": 0, "magnetic_order": "none"}, "notes_on_the_results": {"notes": ["The same calculation in plain r²SCAN gives a mean of 527.66 eV. Part of that difference is the core's own, and alike in all of the element's crystals."]}, "run_times": {"this_property": ["HSE06 single point (20 atoms, 32 k-points): 29 s on 16 vCPUs (AMD EPYC).", "r²SCAN DFPT permittivity and Born charges with their ground state (20 atoms, 36 k-points, further k-points of its own for the field's response): 19 s on 16 vCPUs (AMD EPYC).", "pydefect, image-charge correction: 1 s on 4 vCPUs (Intel Xeon).", "HSE06 ΔSCF core-level binding energy from a ground state and a spin-polarised core-hole run, 2 runs (80 atoms, 8 k-points): 19 to 43 min each on 32 vCPUs (AMD EPYC).", "r²SCAN single point (20 atoms, 32 k-points): 12 s on 4 vCPUs (Intel Xeon).", "r²SCAN ΔSCF core-level binding energy from a ground state and a spin-polarised core-hole run, 2 runs (80 atoms, 8 k-points): 96 s to 1.8 min each on 16 vCPUs (AMD EPYC).", "Together these used 34 vCPU-hours."]}}